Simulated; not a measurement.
{"series": "Hf on Pb's site in different crystals", "what_changes": "the host, in order of its band gap", "about": "These values are gathered from the members' own records, and the series may have further members that aren't given here. A pair of members is compared in the methods that have both. The methods disagree on it if two put it in opposite orders, each by more than any stated margin, and it's otherwise too close to tell if one is within that margin. Signs are counted likewise. A percentage is null where the mean size is within the margin. Agreement between methods doesn't show that they're right.", "quantities": [{"quantity": "the donor level, at which it stops being positive, in eV below the conduction-band bottom", "methods_and_checks": ["Each member is one guest atom in a supercell at one k-point, corrected for the cell's size, and usually by a larger cell in r²SCAN, which in narrow gaps has four. With VASP its structures were searched for in PBEsol and relaxed in r²SCAN, with rVV10 where that is named. The hybrids HSE06 and DD-RSH-CAM, in our DFT code, start mainly from those and from each other's, and r²SCAN's levels are set against HSE06's band edges, so the three aren't independent. Spin–orbit coupling is left out. Where an element has several sites, members may be on different ones. A value that isn't settled is left out, and the members' own records have further doubts. On 104 measured levels r²SCAN was 14% of the gap off on average, which passed our mark. It missed on 3d metals on a site and in Ge. On 105 measured levels HSE06 was 13% of the gap off on average, which passed our mark. It missed on 3d metals on a site, on interstitials and in Ge. On 98 measured levels DD-RSH-CAM was 16% of the gap off on average, which passed our mark. It missed on 3d metals on a site, on interstitials, in Ge, on single acceptors, on interstitial hydrogen and on 3d metals. The tests of the method as it's run here weren't blind: the calculation, and our rules for which values count, were refined after results on those cases had been seen, though nothing was fitted to them. In earlier blind tests against measurement, all three passed our mark on hydrogen and missed it on single donors, and r²SCAN passed it on 3d metals and missed it on single acceptors. A level in the gap is never negative, so the tally of signs says nothing here."], "members": [{"member": "PbSe (Fm-3m)", "note": "A hydrogen-like model gives it in each method.", "r²SCAN+rVV10": 0.0, "HSE06": 0.0, "DD-RSH-CAM": 0.0}, {"member": "PbS (Fm-3m)", "note": "A hydrogen-like model gives it in each method.", "r²SCAN+rVV10": 0.0, "HSE06": 0.0, "DD-RSH-CAM": 0.0}, {"member": "PbZrO3 (Pbam)", "note": "It is (+2/0) in r²SCAN and HSE06. It is (+2/−1) in DD-RSH-CAM. The host is probably unstable at 0 K.", "r²SCAN": 0.6, "HSE06": 0.64, "DD-RSH-CAM": 0.83}], "agreement": {"margin": 0.05, "all methods": {"on_each_member's_sign": {"agree": 1, "disagree": 0, "too_close_to_tell": 2}, "on_each_pair's_order": {"agree": 2, "disagree": 0, "too_close_to_tell": 1}}, "DD-RSH-CAM against HSE06": {"on_each_member's_sign": {"agree": 1, "disagree": 0, "too_close_to_tell": 2}, "on_each_pair's_order": {"agree": 2, "disagree": 0, "too_close_to_tell": 1}, "mean_difference": 0.0633, "mean_absolute_difference_as_percent_of_the_mean_size": 29.7, "mean_absolute_difference_in_changes_between_members_as_percent_of_their_mean_size": 29.7}, "r²SCAN+rVV10 against HSE06": {"on_each_member's_sign": {"agree": 0, "disagree": 0, "too_close_to_tell": 2}, "on_each_pair's_order": {"agree": 0, "disagree": 0, "too_close_to_tell": 1}, "mean_difference": 0.0, "mean_absolute_difference_as_percent_of_the_mean_size": null, "mean_absolute_difference_in_changes_between_members_as_percent_of_their_mean_size": null}}}, {"quantity": "formation energy from the elements at 0 K, with the Fermi level in mid-gap, in eV", "methods_and_checks": ["The guest comes from its element at 0 K, and any atom that it replaces returns to its own, so no compound limits their chemical potentials. The Fermi level is in the middle of HSE06's gap, and each method has its own lowest charge there. The elements have r²SCAN's structures and magnetic orders in each method, but for weak moments and moves worth under 0.05 eV, and any change that r²SCAN found in a larger supercell is added in each. Unless it's noted otherwise, the r²SCAN and rev-vdW-DF2 values are VASP's, shifted by our DFT code's difference from it on single points in r²SCAN. The HSE06 value comes from the same code and supercells as its levels, with no dispersion forces. The rev-vdW-DF2 value comes from single points in VASP on r²SCAN's structures and spins, at each charge within 0.5 eV of the lowest in r²SCAN. HSE06's and rev-vdW-DF2's formation energies haven't been checked against measurements."], "members": [{"member": "PbSe (Fm-3m)", "note": "HSE06's value rests on elemental Hf, and a hybrid is poorly suited to a metal with partly filled d bands.", "r²SCAN+rVV10": -2.15, "HSE06": -2.41, "rev-vdW-DF2": -1.93}, {"member": "PbS (Fm-3m)", "note": "HSE06's value rests on elemental Hf, and a hybrid is poorly suited to a metal with partly filled d bands.", "r²SCAN+rVV10": -2.98, "HSE06": -3.22, "rev-vdW-DF2": -2.66}, {"member": "PbTiO3 (P4mm)", "note": "HSE06's value rests on elemental Hf, and a hybrid is poorly suited to a metal with partly filled d bands.", "r²SCAN": -5.45, "HSE06": -5.71, "rev-vdW-DF2": -4.99}, {"member": "Pb2ZrTiO6 (R3m)", "note": "HSE06's value rests on elemental Hf, and a hybrid is poorly suited to a metal with partly filled d bands.", "r²SCAN": -4.67, "HSE06": -4.85, "rev-vdW-DF2": -4.31}, {"member": "PbZrO3 (Pbam)", "note": "HSE06's value rests on elemental Hf, and a hybrid is poorly suited to a metal with partly filled d bands. The host is probably unstable at 0 K.", "r²SCAN": -5.05, "HSE06": -5.11, "rev-vdW-DF2": -4.65}], "agreement": {"margin": 0.1, "all methods": {"on_each_member's_sign": {"agree": 5, "disagree": 0}, "on_each_pair's_order": {"agree": 10, "disagree": 0}}, "rev-vdW-DF2 against HSE06": {"on_each_member's_sign": {"agree": 5, "disagree": 0}, "on_each_pair's_order": {"agree": 10, "disagree": 0}, "mean_difference": 0.552, "mean_absolute_difference_as_percent_of_the_mean_size": 13.0, "mean_absolute_difference_in_changes_between_members_as_percent_of_their_mean_size": 7.1}, "r²SCAN against HSE06": {"on_each_member's_sign": {"agree": 3, "disagree": 0}, "on_each_pair's_order": {"agree": 3, "disagree": 0}, "mean_difference": 0.167, "mean_absolute_difference_as_percent_of_the_mean_size": 3.2, "mean_absolute_difference_in_changes_between_members_as_percent_of_their_mean_size": 23.3}, "r²SCAN+rVV10 against HSE06": {"on_each_member's_sign": {"agree": 2, "disagree": 0}, "on_each_pair's_order": {"agree": 1, "disagree": 0}, "mean_difference": 0.25, "mean_absolute_difference_as_percent_of_the_mean_size": 8.9, "mean_absolute_difference_in_changes_between_members_as_percent_of_their_mean_size": 2.5}}}]}